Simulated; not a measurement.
{"formula": "La3YAg2", "space_group": "Pmc2_1", "property": "optical response and colour of a metal", "method": {"name": "r²SCAN", "program": "dft", "known_error": "In our tests on 21 metals, its reflectance near 633 nm missed the measured one by 4 percentage points in the median, but by 19 to 28 in copper, TiN and AuAl₂, and in an earlier test by 38 in VN."}, "notes": ["The spectrum is that of independent particles, without local fields or spin–orbit coupling. The free electrons' damping isn't calculated, but taken as 0.1 eV. The transitions between bands are smeared by 0.1 eV, and their lifetimes, which would smooth peaks and dips, are left out.", "A reflectance is a flat surface's at normal incidence, and the colour is that of its mirror reflection in daylight. They and ε are means over polarisations. The film is free-standing and has that mean ε, and the sunlight is AM1.5G. The sphere is far smaller than the wavelength, and a value for a range is a mean over photon energy.", "r²SCAN puts the filled d bands of Ag too high, so any transitions from them begin too low, in a true metal by some tenths of an eV. r²SCAN misplaces the f levels of La, so the transitions from or to them are unreliable.", "The lowest plasmon is taken as the first energy at which ε₁ rises through zero with an ε₂ under 2, or under 5 if that zero is sharp. The strongest peak of energy loss can lie far higher. Over 8 eV ε₁ often grazes zero, so the plasmon can be many eV wide, and another zero could have counted. Its energy hasn't been tested against measurement."], "values": {"unscreened_plasma_energy_of_free_electrons_eV": 2.36, "least_unscreened_plasma_energy_over_polarisations_eV": 1.91, "polarisation_of_plasmon_and_onset": "along c", "lowest_plasmon_eV": 11.04, "interband_onset_eV": null, "reflectance_percent": {"450 nm": 53, "550 nm": 62, "633 nm": 62, "650 nm": 62}, "permittivity_at_633_nm": {"ε1": -7.7, "ε2": 20}, "interband_ε2": {"0.5 eV": 60, "0.75 eV": 46, "1 eV": 39, "1.25 eV": 37, "1.5 eV": 29, "2 eV": 19, "3 eV": 8.3, "5 eV": 3.9}, "plasmonic_quality_−ε1/ε2_at_633_nm": 0.38, "colour_CIELAB": {"L*": 83, "a*": -2, "b*": 7, "C*": 7}, "sunlight_absorbed_by_an_opaque_piece_percent": 39, "daylight_through_a_10_nm_film_percent": 27, "width_of_hyperbolic_range_eV": 0.0, "absorption_of_a_small_sphere_in_water_um2_per_um3": {"400 to 700 nm": 22, "700 to 1350 nm": 4.6}, "mean_interband_ε2_from_800_to_2500_nm": 40}, "structure": {"cell": {"a": 5.294, "b": 9.543, "c": 7.166}, "sites": [["La", "2a", 0, 0.0716, 0], ["La", "2a", 0, 0.3366, 0.3417], ["La", "2b", 0.5, 0.1653, 0.6578], ["Y", "2b", 0.5, 0.4366, 0.0067], ["Ag", "2a", 0, 0.3534, 0.7746], ["Ag", "2b", 0.5, 0.1617, 0.228]], "relaxed_in": "r²SCAN", "starting_structure": "a calculated one from the Alexandria database"}, "ground_state": {"method": "r²SCAN", "program": "dft", "energy_above_hull_meV_per_atom": 19, "magnetic_order": "none"}, "notes_on_the_results": {"notes": ["The free electrons' plasma energy is 2.36 eV (2.4 along a, 1.9 along b and 2.7 along c). The plasmon is given for light polarised along c, where the crystal conducts best. That polarisation's ε₁ first rises through zero at 0.48 eV, but with an ε₂ of 61 that is too damped to count as a plasmon. The lowest zero that is sharp, or has little loss, is the plasmon at 11.04 eV.", "For light polarised along c, the ε₂ of the transitions between bands is already over 1 at 0.3 eV, the lowest energy that is looked at, so no onset is given. A clear window, in which it stays under 1 just above the plasmon, is looked for only where the plasmon lies under 5 eV.", "At 633 nm, depending on the polarisation, it reflects 62% along a, 65% along b and 59% along c, a contrast of 6 points.", "The absorption of a small sphere of it in water has no strong, clear peak between 0.5 and 5 eV, but rises to 107 μm² per μm³ by 5 eV. The sphere's plasmon needs ε₁ near −3.5 and a small ε₂.", "From 1.09 eV to 1.35 eV, ε₁ is negative for one polarisation and positive for another, and that is the widest of several such stretches. But to count as hyperbolic it has to be larger in size than ε₂ in both, and no such range is 0.05 eV wide. Within that stretch it comes nearest at 1.20 eV, where ε is 3.5 + 33i along a, −1.7 + 43i along b and −4.4 + 38i along c."]}, "run_times": {"this_property": ["r²SCAN single point with independent-particle optics (12 atoms, 168 k-points, 84-point k-mesh for the optics, 264 bands, k·p interpolation between the k-points): 4.4 min on 4 vCPUs (AMD EPYC)."]}}